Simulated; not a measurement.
{"formula": "Rb2NaAmI6", "space_group": "R-3m", "property": "effective masses", "method": {"name": "r²SCAN+rVV10 without spin–orbit coupling or phonons, as the bare bands' conductivity masses, averaged over each edge's carriers at 300 K", "program": "The DFT code and BoltzTraP2 26.3.1", "known_error": "We have no test on magnets or on f bands, whose masses depend strongly on the functional."}, "notes": ["A carrier's mass is the harmonic mean over directions.", "The distance to the next band is the least at one k-point, among the states within 0.1 eV of the edge.", "A density-of-states mass is that of one band with both spins which would hold as many carriers.", "Spin–orbit coupling splits a degenerate valence top, and can make the holes' density-of-states mass lighter.", "The moments are held in their order, which a real crystal may have lost at 300 K. Another order, even of nearly the same energy, can halve or double a heavy mass.", "In reality an actinide's 5f bands are much changed by spin–orbit coupling and by correlation, which are left out, so the figures for any edge that is made of them are only a rough guide.", "Coordinates of k are in the reciprocal axes of the conventional cell.", "The remaining notes are on the crystal's structure and ground state.", "Nearly all the compounds of Am from which the hull is built are copies of like elements' compounds, so a missing competing phase is likelier than usual.", "A partly filled 5f shell has several states in r²SCAN, and a calculation can end in one that is up to 0.1 eV per atom above the lowest, with another gap and another ranking of the magnetic orders. An order of the 5f electrons can distort a crystal far more here than it really does: in our tests it strained a cubic one by 3.5%. In our tests against measurement, r²SCAN bound trivalent americium too weakly, by about 0.8 eV for each Am atom, and tetravalent by 0.4. So it can make americium divalent where it really isn't.", "The ground state's moments on americium are the spins alone, without the orbital moments that spin–orbit coupling brings. In trivalent americium, the usual kind, the orbital moment cancels the spin, so americium may really have no moment.", "r²SCAN puts the filled 5f levels of americium too high and the empty ones too low, so the real gap may be much wider than r²SCAN's, as it was by 1.5 to 2 eV in our tests of three dioxides.", "r²SCAN+rVV10 can choose the wrong magnetic order, or give one to a crystal that really has none."], "caution": "Some of these results are doubtful; see the notes after them.", "structure": {"cell": {"a": 8.685, "c": 20.744}, "sites": [["Rb", "6c", 0, 0, 0.2441], ["Na", "3a", 0, 0, 0], ["Am", "3b", 0, 0, 0.5], ["I", "18h", 0.1654, 0.8346, 0.0843]], "relaxed_in": "r²SCAN+rVV10", "starting_structure": "a guess, made by putting other elements into another crystal's structure, with its cell estimated from like compounds, by learned potentials and a fit to DFT's volumes"}, "values": {"electron_mass_mₑ": 2.5, "electron_masses_by_direction_mₑ": {"in the ab plane": 3.5, "along c": 1.6}, "electron_density_of_states_mass_mₑ": 1.6, "effective_density_of_conduction_states_at_300_K_per_cm3": 5.2e+19, "conduction_bottom_at": "zone-boundary point k = (0, 0, 1.5)", "distance_to_the_next_conduction_band_of_its_spin_eV": 3.21, "distance_to_the_conduction_bottom_of_the_other_spin_eV": 2.83, "hole_mass_mₑ": 2.2, "hole_masses_by_direction_mₑ": {"in the ab plane": 1.9, "along c": 2.8}, "hole_density_of_states_mass_mₑ": 4.1, "effective_density_of_valence_states_at_300_K_per_cm3": 2.1e+20, "valence_top_at": "Γ", "distance_to_the_next_valence_band_of_its_spin_eV": 0.0, "distance_to_the_valence_top_of_the_other_spin_eV": 0.39}, "ground_state": {"method": "r²SCAN+rVV10", "program": "dft", "energy_above_hull_meV_per_atom": 75, "magnetic_order": "ferromagnetic", "kind_of_order_is_decided_in_this_method": false}, "notes_on_the_results": {"notes": ["Two bands of one spin meet at the valence top, to within 5 meV.", "The gap of these bands, 0.21 eV, is well under HSE06's, 1.73, so their edges may be other states than the real ones, or have other shapes.", "The remaining notes are on the crystal's structure and ground state.", "The crystal's relaxation began in space group Fm-3m with 10 atoms in the primitive cell, and didn't keep that symmetry.", "The magnetic order is undecided, since the lowest states are too close to rank with confidence."]}, "run_times": {"this_property": ["r²SCAN+rVV10 single point with band energies, 7 runs (10 atoms, 108 k-points, spin-polarised): from 27 s (bands at 1 k-point) to 3.1 min (bands at 320 k-points) on 16 vCPUs, summing to 13 min.", "BoltzTraP2, band interpolation and Boltzmann transport (10 atoms, 9 bands, 423 irreducible k-points): 12 s on 4 vCPUs (AMD EPYC).", "Together these used 3.5 vCPU-hours."]}}